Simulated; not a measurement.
{"formula": "RbTlSr2I6", "space_group": "R3", "property": "relaxed structure and formation energy", "method": {"name": "r²SCAN+rVV10", "program": "our DFT code"}, "notes": ["A learned potential took the relaxation's first steps, and DFT finished it. No distortion of lower symmetry was looked for, except any that an order of spins or orbitals brings, so the crystal may be unstable against one.", "The values with spin–orbit coupling rest on a further run, with no atom moved. All the others leave it out. In our tests on six compounds, our DFT code and VASP differed by 0.01 eV per atom on average in the coupling's effect on the formation energy.", "The hull is built from a list of measured and predicted phases of these elements, in the same method. Most of those were relaxed by a learned potential and then loosely by DFT, which in a few left the potential's cell as it was.", "Without spin–orbit coupling, which lowers free atoms of Tl, Pb, Bi and Po, the cohesive energy is too high.", "A label such as Sr1 counts that element's sites, in the structure's order.", "The formation energy is relative to bcc Rb, hcp Tl, fcc Sr (ferromagnetic in r²SCAN+rVV10, unlike the real metal; the moments lower that metal by about 8 meV per Sr atom) and solid I₂.", "Our list of phases has no other structure of this formula, so none was compared.", "Without spin–orbit coupling, the gap in r²SCAN+rVV10 of a halide of Tl or Pb is typically about 10% too narrow.", "With spin–orbit coupling a gap in r²SCAN+rVV10 is usually too narrow, so it needn't be nearer the real one than the gap without."], "values": {"formation_energy_eV_per_atom": -1.622, "energy_above_hull_meV_per_atom": 53, "cohesive_energy_eV_per_atom": 3.2, "band_gap_eV": 4.08, "gap_is_direct": false, "least_direct_gap_eV": 4.15, "density_g_per_cm3": 4.27, "volume_Å3_per_atom": 47.66, "magnetic_order": "none", "formation_energy_with_spin_orbit_eV_per_atom": -1.59, "band_gap_with_spin_orbit_eV": 3.61, "least_direct_gap_with_spin_orbit_eV": 3.75, "dimensions_of_bonding": 3, "is_polar": true, "nearest_neighbours_Å": {"Sr–I": 3.24, "Tl–I": 3.51, "Rb–I": 3.58}, "neighbours": {"Rb": "6 I (3 at 3.58 and 3 at 3.77 Å)", "Tl": "6 I (3 at 3.51 and 3 at 3.54 Å) [TlI₆ octahedron, angles 77 to 110°]", "Sr1": "6 I (3 at 3.24 and 3 at 3.28 Å) [SrI₆ octahedron, angles 85 to 98°]", "Sr2": "6 I (3 at 3.24 and 3 at 3.27 Å) [SrI₆ octahedron, angles 85 to 96°]", "I1": "2 Sr at 3.24 and 3.27 Å, 1 Tl at 3.51 Å and 1 Rb at 3.77 Å", "I2": "2 Sr at 3.24 and 3.28 Å, 1 Tl at 3.54 Å and 1 Rb at 3.58 Å"}, "lowest_mixture_of_other_formulas": [{"formula": "RbSr2I5", "space_group": "P2_1/c", "share_of_atoms": 0.8, "formation_energy_eV_per_atom": -1.914, "structure_is_from": "the Materials Project"}, {"formula": "TlI", "space_group": "Cmcm", "share_of_atoms": 0.2, "formation_energy_eV_per_atom": -0.724, "structure_is_from": "the Materials Project"}], "energy_above_that_mixture_meV_per_atom": 53}, "structure": {"cell": {"a": 8.706, "c": 21.78}, "sites": [["Rb", "3a", 0, 0, 0], ["Tl", "3a", 0, 0, 0.4893], ["Sr", "3a", 0, 0, 0.2821], ["Sr", "3a", 0, 0, 0.7856], ["I", "9b", 0.0141, 0.3881, 0.5422], ["I", "9b", 0.0167, 0.6117, 0.0433]], "relaxed_in": "r²SCAN+rVV10", "before_relaxation": {"source": "a calculated one from the Alexandria database", "space_group": "R3", "cell": {"a": 8.791, "c": 22.567}, "sites": [["Rb", "3a", 0, 0, 0], ["Tl", "3a", 0, 0, 0.4892], ["Sr", "3a", 0, 0, 0.2858], ["Sr", "3a", 0, 0, 0.7894], ["I", "9b", 0.0124, 0.3901, 0.5446], ["I", "9b", 0.0164, 0.6089, 0.0463]]}}, "notes_on_the_results": {"notes": ["Through its 6 I, Tl shares a face with 1 Sr, edges with 3 Sr, and corners with 3 Sr. Through its 6 I, Sr1 shares a face with 1 Tl, and corners with 3 Tl and 6 Sr (Sr–I–Sr 142 to 147°). Through its 6 I, Sr2 shares edges with 3 Tl, and corners with 6 Sr (Sr–I–Sr 142 to 147°). That count leaves out Rb.", "No moments survive from a start with parallel spins.", "The band gap is indirect, from a point near k = (0.2, 0, 0) to the zone-boundary point k = (0, 0, 1.5). The least direct gap lies at the zone-boundary point k = (0, 0, 1.5). Here k is in the reciprocal axes of the conventional cell."], "on_the_method": {"known_error": "On compounds with a large volume per atom in our tests, it missed measured formation enthalpies by 0.06 eV per atom and volumes by 1.7% on average. Its competing phases and elements may have used any of our builds. Put on one zero, their energies agreed within 0.13 meV per atom in nine of ten, but about one magnetic run in fifty ended in another state."}}, "run_times": {"relaxation_and_ground_state": ["The learned potential PET-MAD, first guess at the structure, which DFT may not use (10 atoms): 13 s on 4 vCPUs (AMD EPYC).", "Our DFT code, r²SCAN+rVV10 single point, 2 runs (10 atoms): 16 s (16 k-points) and 33 s (25 k-points, spin-polarised) on 4 vCPUs (Intel Xeon).", "Our DFT code, r²SCAN+rVV10 relaxation, 2 runs (10 atoms): 5 s (25 k-points, 5 steps) and 5 s (98 k-points, 2 steps) on 16 vCPUs (AMD EPYC).", "Our DFT code, r²SCAN+rVV10 single point with band energies, 2 runs (10 atoms, 3×3×3 k-mesh): 7 s (bands at 44 k-points) and 10 s (bands at 26 k-points) on 16 vCPUs.", "Our DFT code, r²SCAN+rVV10 single point with band energies (10 atoms, 3×3×3 k-mesh, bands at 13 k-points): 41 s on 4 vCPUs (Intel Xeon).", "Our DFT code, r²SCAN+rVV10+SOC single point with band energies, 2 runs (10 atoms, 16 k-points): 8 s (bands at 10 k-points) and 14 s (with a search for the band edges over many further k-points) on 16 vCPUs.", "Together these used 20 vCPU-minutes."]}}